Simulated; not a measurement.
{"formula": "Cs2K2PuO6", "space_group": "C2/m", "property": "relaxed structure and formation energy", "method": {"name": "r²SCAN", "program": "dft", "known_error": "On compounds of Pa to Cm in our tests, with or without rVV10, it missed over 50 measured formation enthalpies by 0.07 to 0.08 eV per atom and 147 volumes by 2.2% on average."}, "notes": ["A learned potential took the relaxation's first steps, and DFT finished it. No distortion of lower symmetry was looked for, except any that an order of spins or orbitals brings, so the crystal may be unstable against one.", "The values with spin–orbit coupling rest on a further run, with no atom moved. All the others leave it out. With Pa to Cm we haven't tested the coupling's effect on the formation energy against measurement, and it can differ much between functionals and between programs.", "The hull is built from a list of measured and predicted phases of these elements, in the same method. Most of those were relaxed by a learned potential and then loosely by DFT, which in a few left the potential's cell as it was.", "In our tests the cohesive energies of Th to Cm missed by up to 1 eV per atom.", "The density takes Pu's mass number as 244.", "A label such as O1 counts that element's sites, in the structure's order.", "The formation energy is relative to bcc Cs, bcc K, distorted δ-Pu (not its usual form, antiferromagnetic in r²SCAN, unlike the real metal) and O₂ molecules.", "Our list of phases has no other structure of this formula, so none was compared.", "Plutonium has no stable isotope, so this crystal is radioactive.", "Its two gaps alone don't show whether spin–orbit coupling has inverted the bands.", "Where empty 5f levels set the gap, that in r²SCAN can be far narrower than a hybrid functional's, and we haven't tested it against measurement.", "With spin–orbit coupling a gap in r²SCAN is usually too narrow, unless the bands are inverted, so it needn't be nearer the real one than the gap without."], "structure": {"cell": {"a": 6.785, "b": 10.812, "c": 6.997, "beta": 110.19}, "sites": [["Cs", "4g", 0, 0.1847, 0], ["K", "4h", 0, 0.3438, 0.5], ["Pu", "2c", 0, 0, 0.5], ["O", "4i", 0.1754, 0, 0.3242], ["O", "8j", 0.1784, 0.13, 0.6694]], "relaxed_in": "r²SCAN", "before_relaxation": {"source": "a calculated one from the Alexandria database", "space_group": "C2/m", "cell": {"a": 6.856, "b": 10.971, "c": 7.075, "beta": 110}, "sites": [["Cs", "4g", 0, 0.1811, 0], ["K", "4h", 0, 0.3429, 0.5], ["Pu", "2c", 0, 0, 0.5], ["O", "4i", 0.1762, 0, 0.3245], ["O", "8j", 0.1767, 0.1294, 0.6695]]}}, "values": {"formation_energy_eV_per_atom": -1.982, "energy_above_hull_meV_per_atom": 105, "cohesive_energy_eV_per_atom": 4.1, "band_gap_eV": 0.77, "gap_is_direct": true, "least_direct_gap_eV": 0.77, "density_g_per_cm3": 4.72, "volume_Å3_per_atom": 21.9, "magnetic_order": "none", "formation_energy_with_spin_orbit_eV_per_atom": -2.052, "band_gap_with_spin_orbit_eV": 0.46, "least_direct_gap_with_spin_orbit_eV": 0.46, "dimensions_of_bonding": 3, "is_polar": false, "nearest_neighbours_Å": {"Pu–O": 1.96, "K–O": 2.69, "Cs–O": 2.95}, "neighbours": {"Cs": "6 O (2 at 2.95, 2 at 3.02 and 2 at 3.26 Å)", "K": "6 O (2 at 2.69, 2 at 2.71 and 2 at 2.83 Å)", "Pu": "6 O (4 at 1.96 and 2 at 1.99 Å) [PuO₆ octahedron]", "O1": "1 Pu at 1.99 Å, 2 K at 2.71 Å and 2 Cs at 2.95 Å", "O2": "1 Pu at 1.96 Å, 2 K at 2.69 and 2.83 Å and 2 Cs at 3.02 and 3.26 Å"}, "shortest_distances_of_other_pairs_Å": {"K–K": 3.38, "Cs–Cs": 3.67, "K–Pu": 3.72, "Cs–K": 3.9}, "lowest_mixture_of_other_formulas": [{"formula": "CsK2PuO5", "space_group": "Immm", "share_of_atoms": 0.545, "formation_energy_eV_per_atom": -2.282, "structure_is_from": "Alexandria"}, {"formula": "Cs5PuO6", "space_group": "C2/m", "share_of_atoms": 0.218, "formation_energy_eV_per_atom": -2.05, "structure_is_from": "Alexandria"}, {"formula": "K5PuO6", "space_group": "C2/m", "share_of_atoms": 0.145, "formation_energy_eV_per_atom": -2.114, "structure_is_from": "Alexandria"}, {"formula": "CsO2", "space_group": "C2/c", "share_of_atoms": 0.091, "formation_energy_eV_per_atom": -0.957, "structure_is_from": "our own calculations"}], "energy_above_that_mixture_meV_per_atom": 105}, "notes_on_the_results": {"notes": ["No moments survive from a start with parallel spins. The first, coarse run had moments, which died in the relaxation.", "The band gap is direct, at a point near k = (0.36, 0, 0.37). The conduction bands are as low at the zone-boundary point k = (0, 1, 0), to within 0.01 eV. Here k is in the reciprocal axes of the conventional cell."]}, "run_times": {"relaxation_and_ground_state": ["The learned potential PET-OMat, first guess at the structure, which DFT may not use (11 atoms): 7 s on 4 vCPUs (AMD EPYC).", "r²SCAN single point, 4 runs (11 atoms): from 17 s (60 k-points) to 64 s (192 k-points) on 4 vCPUs (Intel Xeon), summing to 3.2 min.", "r²SCAN single point (11 atoms, 45 k-points, spin-polarised): 26 s on 16 vCPUs (Intel Xeon).", "r²SCAN relaxation, 2 runs (11 atoms, 180 k-points, spin-polarised, 6 steps): 2.6 to 3.4 min each on 16 vCPUs (Intel Xeon).", "r²SCAN single point with band energies (11 atoms, 100 k-points, bands at 151 k-points): 13 s on 16 vCPUs (Intel Xeon).", "r²SCAN single point with band energies (11 atoms, 100 k-points, bands at 43 k-points): 32 s on 4 vCPUs (Intel Xeon).", "r²SCAN+SOC single point with band energies, 2 runs (11 atoms, 60 k-points): 42 s (bands at 11 k-points) and 4.7 min (with a search for the band edges over many further k-points) on 16 vCPUs (Intel Xeon).", "Together these used 3.5 vCPU-hours."]}}